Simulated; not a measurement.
{"formula": "CrFeB2", "space_group": "Amm2", "property": "optical response and colour of a metal", "method": {"name": "r²SCAN", "program": "dft", "known_error": "In our tests on 21 metals, its reflectance near 633 nm missed the measured one by 4 percentage points in the median, but by 19 to 28 in copper, TiN and AuAl₂, and in an earlier test by 38 in VN."}, "notes": ["The spectrum is that of independent particles, without local fields or spin–orbit coupling. The free electrons' damping isn't calculated, but taken as 0.1 eV. The transitions between bands are smeared by 0.1 eV, and their lifetimes, which would smooth peaks and dips, are left out.", "A reflectance is a flat surface's at normal incidence, and the colour is that of its mirror reflection in daylight. They and ε are means over polarisations. The film is free-standing and has that mean ε, and the sunlight is AM1.5G. The sphere is far smaller than the wavelength, and a value for a range is a mean over photon energy.", "These are the figures of the magnetic order that is given, and can change much with that order. The plasma energy and colour can be far off if the moments are false.", "The lowest plasmon is taken as the first energy at which ε₁ rises through zero with an ε₂ under 2, or under 5 if that zero is sharp. The strongest peak of energy loss can lie far higher. Over 8 eV ε₁ often grazes zero, so the plasmon can be many eV wide, and another zero could have counted. Its energy hasn't been tested against measurement.", "The remaining notes are on the crystal's structure and ground state.", "r²SCAN can give a metal moments that are too large, or that the real one lacks, and can choose the wrong order."], "values": {"unscreened_plasma_energy_of_free_electrons_eV": 3.96, "least_unscreened_plasma_energy_over_polarisations_eV": 3.88, "polarisation_of_plasmon_and_onset": "none, as they are those of the mean ε", "lowest_plasmon_eV": 10.87, "interband_onset_eV": null, "reflectance_percent": {"450 nm": 48, "550 nm": 54, "633 nm": 55, "650 nm": 55}, "permittivity_at_633_nm": {"ε1": 3.5, "ε2": 25}, "interband_ε2": {"0.5 eV": 25, "0.75 eV": 27, "1 eV": 37, "1.25 eV": 34, "1.5 eV": 27, "2 eV": 24, "3 eV": 15, "5 eV": 10}, "colour_CIELAB": {"L*": 78, "a*": -1, "b*": 5, "C*": 5}, "sunlight_absorbed_by_an_opaque_piece_percent": 45, "daylight_through_a_10_nm_film_percent": 21, "width_of_hyperbolic_range_eV": 0.0, "absorption_of_a_small_sphere_in_water_um2_per_um3": {"400 to 700 nm": 13, "700 to 1350 nm": 4.3}, "mean_interband_ε2_from_800_to_2500_nm": 30}, "structure": {"cell": {"a": 2.948, "b": 2.923, "c": 7.63}, "sites": [["Cr", "2a", 0, 0, 0], ["Fe", "2b", 0.5, 0, 0.2864], ["B", "2a", 0, 0, 0.711], ["B", "2b", 0.5, 0, 0.5752]], "relaxed_in": "r²SCAN", "starting_structure": "a calculated one from the Alexandria database"}, "ground_state": {"method": "r²SCAN", "program": "dft", "energy_above_hull_meV_per_atom": 0, "magnetic_order": "ferromagnetic"}, "notes_on_the_results": {"notes": ["The free electrons' plasma energy is 3.96 eV (3.9 along a, 4.1 along b and 3.9 along c). The mean ε₁ first rises through zero at 0.62 eV, but with an ε₂ of 27 that is too damped to count as a plasmon. The lowest zero that is sharp, or has little loss, is the plasmon at 10.87 eV.", "Up to 8 eV, the mean ε₂ of the transitions between bands has a local peak of 37 at 1.0 eV. It is already over 1 at 0.3 eV, the lowest energy that is looked at, so no onset is given. A clear window, in which it stays under 1 just above the plasmon, is looked for only where the plasmon lies under 5 eV.", "At 633 nm, by axis, ε is 4.4 + 19i along a, 7.7 + 27i along b and −1.8 + 27i along c. Depending on the polarisation, it reflects 49% along a, 55% along b and 60% along c, a contrast of 10 points by the unrounded values.", "The absorption of a small sphere of it in water has no strong, clear peak between 0.5 and 5 eV, but rises to 45 μm² per μm³ by 5 eV. The sphere's plasmon needs ε₁ near −3.5 and a small ε₂.", "From 1.83 eV to 4.99 eV, ε₁ is negative for one polarisation and positive for another, and that is the widest of several such stretches. But to count as hyperbolic it has to be larger in size than ε₂ in both, and no such range is 0.05 eV wide. Within that stretch it comes nearest at 4.72 eV, where ε is 0.48 + 12i along a, −1.9 + 9.4i along b and 2.6 + 12i along c."]}, "run_times": {"this_property": ["r²SCAN single point with independent-particle optics (4 atoms, 6,318 k-points, 3,159-point k-mesh for the optics, 43 bands, k·p interpolation between the k-points, spin-polarised): 38 s on 16 vCPUs (AMD EPYC)."]}}